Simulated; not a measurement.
{"formula": "SrRhGa", "space_group": "P4/nmm", "property": "relaxed structure and formation energy", "method": {"name": "r²SCAN", "program": "dft", "known_error": "On alloys and other crystals with few anions or none in our tests, it missed measured formation enthalpies by 0.05 eV per atom and volumes by 1.5% on average. Its competing phases and elements may have used any of our builds. Put on one zero, their energies agreed within 0.13 meV per atom in nine of ten, but about one magnetic run in fifty ended in another state."}, "notes": ["A learned potential took the relaxation's first steps, and DFT finished it. No distortion of lower symmetry was looked for, except any that an order of spins or orbitals brings, so the crystal may be unstable against one.", "The hull is built from a list of measured and predicted phases of these elements, in the same method. Most of those were relaxed by a learned potential and then loosely by DFT, which in a few left the potential's cell as it was.", "In our tests the cohesive energies of 22 transition metals missed by 0.4 eV per atom on average, and a compound carries its elements' errors in proportion.", "The formation energy is relative to fcc Sr (ferromagnetic in r²SCAN, unlike the real metal; the moments lower that metal by about 8 meV per Sr atom), fcc Rh and α-Ga.", "Our list of phases has no other structure of this formula, so none was compared."], "caution": "Some of these results are doubtful; see the notes after them.", "structure": {"origin_choice": 2, "cell": {"a": 4.398, "c": 7.42}, "sites": [["Sr", "2c", 0.25, 0.25, 0.3054], ["Rh", "2a", 0.75, 0.25, 0], ["Ga", "2c", 0.25, 0.25, 0.8369]], "relaxed_in": "r²SCAN", "before_relaxation": {"source": "a calculated one from the Open Quantum Materials Database", "space_group": "P4/nmm", "origin_choice": 2, "cell": {"a": 4.428, "c": 7.364}, "sites": [["Sr", "2c", 0.25, 0.25, 0.3097], ["Rh", "2a", 0.75, 0.25, 0], ["Ga", "2c", 0.25, 0.25, 0.8315]]}}, "values": {"formation_energy_eV_per_atom": -0.699, "energy_above_hull_meV_per_atom": 0, "cohesive_energy_eV_per_atom": 4.06, "band_gap_eV": 0.0, "states_at_fermi_level_per_eV_per_atom": 0.21, "unenhanced_sommerfeld_coefficient_mJ_per_K2_per_mol_of_atoms": 0.5, "density_g_per_cm3": 6.02, "volume_Å3_per_atom": 23.92, "magnetic_order": "none", "dimensions_of_bonding": 3, "is_polar": false, "nearest_neighbours_Å": {"Rh–Ga": 2.51, "Sr–Rh": 3.16}, "neighbours": {"Sr": "4 Rh at 3.16 Å and 6 Ga (4 at 3.28, 1 at 3.48 and 1 at 3.94 Å)", "Rh": "4 Ga at 2.51 Å, 4 Rh at 3.11 Å and 4 Sr at 3.16 Å", "Ga": "4 Rh at 2.51 Å, 6 Sr (4 at 3.28, 1 at 3.48 and 1 at 3.94 Å) and 4 Ga at 3.94 Å"}, "lowest_mixture_of_other_formulas": [{"formula": "SrRh2Ga2", "space_group": "Fddd", "share_of_atoms": 0.556, "formation_energy_eV_per_atom": -0.768, "structure_is_from": "the Materials Project"}, {"formula": "Sr2RhGa", "space_group": "R3m", "share_of_atoms": 0.444, "formation_energy_eV_per_atom": -0.522, "structure_is_from": "Alexandria"}], "energy_above_that_mixture_meV_per_atom": -40}, "notes_on_the_results": {"notes": ["The states at the Fermi level are averaged over about 0.1 eV. Its bands overlap so little that this average may be what gives it most of them, so they and the Sommerfeld coefficient are only rough.", "The relaxed crystal is itself among the listed phases, one from OQMD.", "No lower state came from starting with parallel spins.", "It has no gap, as the valence and conduction bands overlap, by at least 0.15 eV."]}, "run_times": {"relaxation_and_ground_state": ["The learned potential PET-MAD, first guess at the structure, which DFT may not use (6 atoms): 14 s on 4 vCPUs (AMD EPYC).", "r²SCAN single point, 5 runs (6 atoms): from 7 s (216 k-points, spin-polarised, light settings) to 10 s (640 k-points) on 4 vCPUs, summing to 41 s.", "r²SCAN relaxation (6 atoms, 294 k-points, 6 steps): 17 s on 4 vCPUs (AMD EPYC).", "r²SCAN single point with band energies, 3 runs (6 atoms, 300 k-points): from 11 s (bands at 13 k-points) to 15 s (bands at 160 k-points) on 4 vCPUs (AMD EPYC), summing to 38 s.", "r²SCAN single point with band energies (6 atoms, 300 k-points, bands at 468 k-points): 10 s on 16 vCPUs (AMD EPYC).", "Together these used 10 vCPU-minutes."]}}